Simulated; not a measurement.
{"material": "amorphous Nb₀.₉Hf₀.₁O₂.₄₅ on monolayer WS₂", "family": "amorphous insulators on monolayer channels", "design": {"channel": "WS2", "host": "Nb", "guest": "Hf", "share": 0.1, "nitrogen": 0}, "what": "one periodic stack of amorphous Nb₀.₉Hf₀.₁O₂.₄₅ and monolayer WS₂, with two interfaces", "formula": "Hf3Nb28W12H8O80S24", "method": "A stack is periodic, with one perfect trigonal prismatic sheet of 12 formula units between the two faces of a film of the insulator. The film was melted and quenched alone by the learned potential PET-MAD, with every mass set to 25 u, and four hydrogens on each face, which extra anions balance (two H₂O in an oxide). Restraints kept it within 21 Å, the anions apart, and each hydrogen on an anion near its face. That potential, with D3's dispersion, laid the sheet on the film and set the stack's height. Then r²SCAN+rVV10 relaxed its atoms for up to about eight steps at Γ, and r²SCAN at one other k-point lined up the sheet and the film's middle by the potentials at their atoms. The insulator's edges are medians over 6 cells of the glass alone, which PET-MAD quenched and r²SCAN relaxed. They are from PBE0 with 1/ε∞ of exact exchange, in one snapshot of PET-MAD's zero-point and 300 K vibrations. The sheet is cut from the 2H crystal, as r²SCAN+rVV10 relaxes that. Its edges are the free sheet's in HSE06, each moved as spin–orbit coupling moves r²SCAN's. The code is our DFT code, but for the crystal, the spin–orbit shifts and the glass's ε∞, which are VASP's.", "check_against_measurements": {"summary": "This method failed its check, against 20 barriers for holes by photoemission on MoS₂ and WS₂ of one or more layers. A change of insulator was 1.31 eV off (root mean square), where 0.5 was allowed and predicting no change gives 1.28. The values were 1.0 eV off, and the worst, one each of TiO₂ and ZnO, 2.5 eV. Three changes of channel on silica were 0.95 eV off, against 0.57. Six conduction edges by internal photoemission were from 0.4 eV too low to 1.4 eV too high. These figures are from before hydrogen was tethered to the anions in the melt. The channel's gap, which the barrier for electrons subtracts, is unchecked, as are the density, the permittivity and the bonds.", "properties": {}}, "caveats": ["The barriers rest on the dipoles of the film's faces, which the potential and the assumed amount of hydrogen set, and the standard errors leave that out. The potential feels no long-range field, and nothing keeps a film unpolarised. So a stack's barriers are for the film's middle, between faces whose own can differ by 2 eV. An insulator that is grown on a sheet may meet it quite differently, and its screening of the sheet's gap isn't included.", "A stack has a gap if r²SCAN gives it over 0.3 eV at its one k-point. The others are averaged in, and the mean is unsound if they are the majority.", "By our own rule, a cell is partly crystallised if its cations' strongest Bragg peak is over half a perfect crystal's. Glassy ones have 0.15 to 0.4 of it, and some lie between.", "The hybrid's gaps of these glasses can miss those of real films by about 2 eV either way. Silica's is 9.9 eV against a measured 8.9 (Afanas'ev and Stesmans, 2000).", "The quick quench leaves defects in some films, such as molecules of water, or silicon with under four anions."], "this_stack": {"electron_barrier_ev": 0.59, "hole_barrier_ev": 2.673, "r2scan_gap_at_one_k_point_ev": 1.807}, "mean_of_all_stacks": {"electron_barrier_ev": 0.0, "hole_barrier_ev": 3.264, "percent_with_a_gap": 100.0}, "partly_crystallised": false, "strongest_bragg_peak_of_the_cations": 0.237, "closest_pair_across_without_hydrogen": {"atoms": "S–O", "angstrom": 3.02}, "hydrogens_on_no_anion": 0, "oxygens_with_two_or_more_hydrogens": 1, "quench_ps": 14.1, "structure_from_learned_potential": {"lattice_angstrom": [[10.97, 0.0, 0.0], [-5.485, 9.5, 0.0], [0.0, 0.0, 26.708]], "sites_fractional": [["W", 0.1461, 0.6681, 0.0615], ["S", 0.8124, 0.3354, 0.0032], ["S", 0.8118, 0.3347, 0.12], ["W", 0.3118, 0.0017, 0.0614], ["S", 0.978, 0.6689, 0.0044], ["S", 0.979, 0.6689, 0.1198], ["W", 0.1454, 0.1683, 0.0614], ["S", 0.8118, 0.8344, 0.003], ["S", 0.8112, 0.8355, 0.1198], ["W", 0.3118, 0.5009, 0.0614], ["S", 0.979, 0.1688, 0.0029], ["S", 0.9783, 0.1682, 0.1198], ["W", 0.478, 0.8347, 0.0612], ["S", 0.1458, 0.5011, 0.0034], ["S", 0.1456, 0.502, 0.1201], ["W", 0.4783, 0.3347, 0.0614], ["S", 0.1452, 0.0014, 0.0031], ["S", 0.1459, 0.0021, 0.1201], ["W", 0.6448, 0.6682, 0.0615], ["S", 0.3123, 0.3347, 0.0028], ["S", 0.3121, 0.3348, 0.1199], ["W", 0.8117, 0.0015, 0.0611], ["S", 0.4786, 0.668, 0.0028], ["S", 0.4778, 0.6685, 0.1195], ["W", 0.6456, 0.1682, 0.0613], ["S", 0.3115, 0.8348, 0.0028], ["S", 0.3114, 0.8353, 0.1194], ["W", 0.8111, 0.5008, 0.0619], ["S", 0.4788, 0.1683, 0.003], ["S", 0.4795, 0.1687, 0.1197], ["W", 0.9785, 0.8364, 0.0619], ["S", 0.6456, 0.5014, 0.0032], ["S", 0.6446, 0.5018, 0.1197], ["W", 0.9789, 0.335, 0.0615], ["S", 0.6448, 0.0014, 0.0026], ["S", 0.6448, 0.0013, 0.1194], ["Nb", 0.6794, 0.9636, 0.5866], ["Nb", 0.5666, 0.5898, 0.5782], ["O", 0.6068, 0.7258, 0.2268], ["Nb", 0.5254, 0.0944, 0.8117], ["O", 0.6894, 0.3989, 0.2583], ["Nb", 0.5964, 0.4061, 0.464], ["O", 0.626, 0.208, 0.7538], ["O", 0.8122, 0.6728, 0.2195], ["O", 0.5213, 0.5161, 0.4498], ["Nb", 0.9727, 0.9293, 0.4216], ["Nb", 0.4876, 0.2423, 0.2609], ["O", 0.0614, 0.3703, 0.4542], ["O", 0.5909, 0.775, 0.6043], ["O", 0.8368, 0.0615, 0.7198], ["O", 0.3728, 0.4815, 0.5818], ["Nb", 0.9996, 0.0769, 0.5492], ["Nb", 0.7355, 0.9364, 0.7681], ["Nb", 0.2005, 0.9073, 0.5147], ["O", 0.111, 0.2688, 0.5532], ["O", 0.9033, 0.0669, 0.6148], ["O", 0.6956, 0.0376, 0.8117], ["O", 0.7198, 0.5953, 0.3288], ["Nb", 0.9411, 0.1995, 0.4249], ["Nb", 0.7108, 0.3319, 0.571], ["O", 0.2032, 0.5695, 0.2982], ["Nb", 0.2423, 0.1276, 0.7531], ["Nb", 0.2353, 0.7775, 0.6411], ["O", 0.3153, 0.951, 0.3262], ["O", 0.0165, 0.5475, 0.9076], ["O", 0.5779, 0.1428, 0.8796], ["Nb", 0.5819, 0.7235, 0.4538], ["O", 0.472, 0.023, 0.4121], ["O", 0.5672, 0.8874, 0.465], ["O", 0.3796, 0.1301, 0.8065], ["O", 0.0682, 0.3844, 0.8245], ["O", 0.9731, 0.8005, 0.3714], ["Nb", 0.1535, 0.3457, 0.7698], ["O", 0.2147, 0.8269, 0.575], ["O", 0.7646, 0.5077, 0.4276], ["O", 0.8793, 0.79, 0.5897], ["Nb", 0.8284, 0.3792, 0.7429], ["O", 0.7599, 0.1486, 0.4433], ["Nb", 0.8622, 0.6074, 0.3683], ["O", 0.8066, 0.2383, 0.5847], ["Nb", 0.9258, 0.7622, 0.7621], ["Nb", 0.1841, 0.458, 0.5838], ["O", 0.3077, 0.5177, 0.7567], ["O", 0.0535, 0.7309, 0.6584], ["O", 0.6049, 0.4503, 0.5383], ["O", 0.7973, 0.9791, 0.5329], ["O", 0.8436, 0.8578, 0.797], ["Hf", 0.5416, 0.142, 0.6744], ["O", 0.1948, 0.0399, 0.4051], ["O", 0.4737, 0.8254, 0.3114], ["Nb", 0.4422, 0.9547, 0.2732], ["Nb", 0.0392, 0.545, 0.8393], ["O", 0.2036, 0.7592, 0.4756], ["O", 0.8449, 0.4109, 0.8145], ["O", 0.8442, 0.5117, 0.5954], ["O", 0.1063, 0.9334, 0.7544], ["O", 0.7616, 0.3028, 0.6765], ["Hf", 0.6319, 0.5711, 0.2581], ["Nb", 0.8595, 0.6703, 0.6356], ["O", 0.7771, 0.8119, 0.4331], ["Nb", 0.1875, 0.583, 0.462], ["O", 0.6329, 0.6972, 0.52], ["O", 0.2381, 0.6547, 0.8256], ["O", 0.5197, 0.696, 0.3869], ["O", 0.2465, 0.7168, 0.7171], ["O", 0.4574, 0.8637, 0.2145], ["O", 0.6569, 0.2661, 0.5019], ["O", 0.9992, 0.0928, 0.4728], ["O", 0.9766, 0.3415, 0.7315], ["O", 0.4535, 0.5417, 0.2994], ["O", 0.4157, 0.2339, 0.3243], ["O", 0.419, 0.9086, 0.7936], ["O", 0.4737, 0.3824, 0.2276], ["O", 0.0131, 0.6883, 0.8108], ["O", 0.0322, 0.8634, 0.477], ["O", 0.0629, 0.3706, 0.6362], ["O", 0.2294, 0.2523, 0.8056], ["O", 0.5607, 0.999, 0.5474], ["O", 0.9191, 0.5212, 0.3177], ["Hf", 0.881, 0.2039, 0.6595], ["O", 0.8716, 0.5588, 0.7295], ["O", 0.133, 0.0214, 0.5537], ["O", 0.3721, 0.0657, 0.2322], ["O", 0.3848, 0.9484, 0.6617], ["O", 0.5918, 0.1292, 0.2836], ["Nb", 0.3904, 0.6391, 0.3335], ["O", 0.1437, 0.2089, 0.7191], ["O", 0.031, 0.5823, 0.4036], ["Nb", 0.5662, 0.0547, 0.4745], ["O", 0.6517, 0.5647, 0.6356], ["O", 0.3824, 0.1701, 0.7077], ["O", 0.3639, 0.6263, 0.4767], ["O", 0.6606, 0.0481, 0.6503], ["Nb", 0.3525, 0.7181, 0.7669], ["O", 0.2427, 0.5574, 0.3893], ["O", 0.4784, 0.2582, 0.4242], ["O", 0.1201, 0.5242, 0.5327], ["O", 0.2728, 0.6378, 0.6218], ["O", 0.5532, 0.7895, 0.7507], ["O", 0.8513, 0.7674, 0.7014], ["O", 0.3789, 0.042, 0.498], ["O", 0.5517, 0.238, 0.6115], ["O", 0.9589, 0.0661, 0.382], ["Nb", 0.3618, 0.0892, 0.3778], ["Nb", 0.064, 0.4918, 0.3481], ["O", 0.9715, 0.3004, 0.3594], ["O", 0.7297, 0.5874, 0.803], ["H", 0.6879, 0.7857, 0.2066], ["H", 0.767, 0.4051, 0.2777], ["H", 0.8775, 0.6388, 0.22], ["H", 0.4996, 0.8025, 0.2175], ["H", 0.7022, 0.6226, 0.8313], ["H", 0.0047, 0.6034, 0.9335], ["H", 0.6552, 0.1359, 0.8936], ["H", 0.752, 0.5169, 0.8157]]}, "structure_after_r2scan": {"lattice_angstrom": [[10.97, 0.0, 0.0], [-5.485, 9.5, 0.0], [0.0, 0.0, 26.708]], "sites_fractional": [["W", 0.1629, 0.705, 0.0616], ["S", 0.8287, 0.3717, 0.0029], ["S", 0.8283, 0.3715, 0.1206], ["W", 0.3285, 0.0382, 0.0616], ["S", 0.9952, 0.7053, 0.0035], ["S", 0.9959, 0.705, 0.1202], ["W", 0.1621, 0.2051, 0.0615], ["S", 0.8287, 0.8716, 0.0028], ["S", 0.8285, 0.8722, 0.1203], ["W", 0.3292, 0.5382, 0.0617], ["S", 0.9957, 0.2057, 0.0027], ["S", 0.995, 0.2047, 0.1202], ["W", 0.4955, 0.872, 0.0613], ["S", 0.1633, 0.5378, 0.0034], ["S", 0.1625, 0.5383, 0.1206], ["W", 0.4949, 0.3714, 0.0614], ["S", 0.1621, 0.0385, 0.0029], ["S", 0.1623, 0.0387, 0.1205], ["W", 0.6619, 0.705, 0.0616], ["S", 0.3286, 0.3716, 0.0027], ["S", 0.3287, 0.3714, 0.1204], ["W", 0.8287, 0.0386, 0.0612], ["S", 0.4953, 0.7048, 0.0027], ["S", 0.4953, 0.7057, 0.1202], ["W", 0.6621, 0.2053, 0.0614], ["S", 0.3285, 0.8717, 0.0026], ["S", 0.3291, 0.8718, 0.1203], ["W", 0.8279, 0.5377, 0.0618], ["S", 0.4949, 0.2048, 0.0027], ["S", 0.4955, 0.2052, 0.1204], ["W", 0.9956, 0.8725, 0.0618], ["S", 0.6618, 0.5382, 0.0028], ["S", 0.6606, 0.5376, 0.1202], ["W", 0.9953, 0.3718, 0.0617], ["S", 0.6621, 0.0388, 0.0024], ["S", 0.6625, 0.0389, 0.1198], ["Nb", 0.6781, 0.9513, 0.5895], ["Nb", 0.5457, 0.5822, 0.5745], ["O", 0.6251, 0.7267, 0.2318], ["Nb", 0.5146, 0.0821, 0.8096], ["O", 0.672, 0.3784, 0.2639], ["Nb", 0.5708, 0.3905, 0.4646], ["O", 0.6231, 0.2071, 0.7558], ["O", 0.817, 0.6499, 0.2241], ["O", 0.5324, 0.5253, 0.4406], ["Nb", 0.9622, 0.8947, 0.4268], ["Nb", 0.4705, 0.2293, 0.2703], ["O", 0.0765, 0.3415, 0.4508], ["O", 0.5674, 0.7641, 0.6055], ["O", 0.8359, 0.0563, 0.7198], ["O", 0.3525, 0.4602, 0.5817], ["Nb", 0.9902, 0.0412, 0.5517], ["Nb", 0.7318, 0.9281, 0.7669], ["Nb", 0.1934, 0.898, 0.5058], ["O", 0.0874, 0.2388, 0.5564], ["O", 0.8874, 0.0581, 0.616], ["O", 0.6871, 0.0245, 0.8106], ["O", 0.7222, 0.5821, 0.3298], ["Nb", 0.946, 0.1715, 0.4281], ["Nb", 0.7141, 0.3388, 0.5692], ["O", 0.1703, 0.483, 0.2957], ["Nb", 0.2367, 0.1185, 0.752], ["Nb", 0.2319, 0.7704, 0.6323], ["O", 0.3179, 0.9443, 0.336], ["O", 0.0321, 0.5649, 0.9077], ["O", 0.5571, 0.1091, 0.879], ["Nb", 0.5633, 0.7157, 0.4454], ["O", 0.5141, 0.0746, 0.4106], ["O", 0.5458, 0.8768, 0.4658], ["O", 0.3693, 0.1189, 0.8063], ["O", 0.077, 0.3909, 0.8254], ["O", 0.9646, 0.7621, 0.3798], ["Nb", 0.1496, 0.3384, 0.7702], ["O", 0.1993, 0.8162, 0.5673], ["O", 0.7336, 0.4589, 0.4229], ["O", 0.9213, 0.8395, 0.5908], ["Nb", 0.8255, 0.3733, 0.7452], ["O", 0.7724, 0.1339, 0.453], ["Nb", 0.8511, 0.5699, 0.3703], ["O", 0.8194, 0.2623, 0.5877], ["Nb", 0.9223, 0.7538, 0.7604], ["Nb", 0.1641, 0.431, 0.5804], ["O", 0.3039, 0.508, 0.7549], ["O", 0.0494, 0.7178, 0.6546], ["O", 0.5832, 0.4442, 0.5362], ["O", 0.7881, 0.9455, 0.5363], ["O", 0.8403, 0.85, 0.7949], ["Hf", 0.5377, 0.1358, 0.6724], ["O", 0.1899, 0.9814, 0.4265], ["O", 0.3852, 0.7654, 0.2971], ["Nb", 0.441, 0.9506, 0.2718], ["Nb", 0.045, 0.5502, 0.8391], ["O", 0.1828, 0.7363, 0.4692], ["O", 0.8503, 0.4114, 0.8168], ["O", 0.8443, 0.5318, 0.5854], ["O", 0.102, 0.9241, 0.7515], ["O", 0.7593, 0.3, 0.6791], ["Hf", 0.6327, 0.5591, 0.2606], ["Nb", 0.871, 0.688, 0.628], ["O", 0.7607, 0.807, 0.4303], ["Nb", 0.1689, 0.5612, 0.4591], ["O", 0.5957, 0.6852, 0.5174], ["O", 0.2398, 0.6591, 0.8186], ["O", 0.4934, 0.7119, 0.3815], ["O", 0.2514, 0.7066, 0.7076], ["O", 0.5395, 0.9145, 0.2221], ["O", 0.6559, 0.2711, 0.502], ["O", 0.9885, 0.0605, 0.4772], ["O", 0.9719, 0.3322, 0.7342], ["O", 0.4605, 0.5334, 0.304], ["O", 0.3934, 0.2179, 0.3332], ["O", 0.4183, 0.908, 0.78], ["O", 0.4608, 0.3662, 0.2345], ["O", 0.0141, 0.6893, 0.8107], ["O", 0.991, 0.8216, 0.4868], ["O", 0.0651, 0.3641, 0.6391], ["O", 0.2194, 0.24, 0.8056], ["O", 0.585, 0.0195, 0.5501], ["O", 0.9039, 0.4817, 0.3172], ["Hf", 0.8787, 0.202, 0.6607], ["O", 0.876, 0.5551, 0.7322], ["O", 0.1548, 0.0292, 0.5445], ["O", 0.3612, 0.0489, 0.2381], ["O", 0.3824, 0.9449, 0.6517], ["O", 0.5761, 0.1219, 0.2945], ["Nb", 0.3587, 0.6053, 0.3291], ["O", 0.141, 0.202, 0.7184], ["O", 0.0041, 0.5301, 0.4044], ["Nb", 0.5757, 0.0534, 0.4779], ["O", 0.6652, 0.5898, 0.6271], ["O", 0.3781, 0.1599, 0.7072], ["O", 0.3484, 0.6091, 0.4703], ["O", 0.6599, 0.0476, 0.6511], ["Nb", 0.3525, 0.7106, 0.7594], ["O", 0.2209, 0.5323, 0.3851], ["O", 0.4203, 0.2436, 0.437], ["O", 0.0972, 0.4933, 0.5276], ["O", 0.2578, 0.6266, 0.6112], ["O", 0.5532, 0.7785, 0.7475], ["O", 0.8531, 0.7578, 0.698], ["O", 0.386, 0.0177, 0.4962], ["O", 0.5592, 0.246, 0.6122], ["O", 0.9894, 0.0495, 0.3865], ["Nb", 0.3532, 0.0715, 0.3863], ["Nb", 0.0364, 0.4362, 0.3466], ["O", 0.9387, 0.2476, 0.3602], ["O", 0.7294, 0.5816, 0.8037], ["H", 0.7111, 0.7849, 0.2134], ["H", 0.7527, 0.3824, 0.2812], ["H", 0.8801, 0.613, 0.2249], ["H", 0.5603, 0.8349, 0.2241], ["H", 0.7028, 0.621, 0.831], ["H", 0.0231, 0.6307, 0.9298], ["H", 0.6289, 0.0964, 0.8949], ["H", 0.7566, 0.5159, 0.8178]]}, "definitions": "The barrier for holes is the channel's valence edge less the insulator's, and that for electrons is the insulator's conduction edge less the channel's. By our own rule, the glass's valence edge passes over one filled level for every 20 anions, which in oxides usually puts it 0.2 to 0.7 eV under the highest, and with nitrogen can put it further. Its conduction edge passes over up to as many empty levels that are spread over fewer than ten atoms.", "run_times": ["r²SCAN and HSE06 on the channel in our DFT code, 2 runs (3 to 12 atoms): 22 to 28 s each on 16 vCPUs (AMD EPYC, Intel Xeon).", "melt, quench and vibrations of the glass with PET-MAD, 6 runs (100 atoms): 1,700 to 2,120 s each on 4 vCPUs (AMD EPYC).", "r²SCAN relaxation of the glass in our DFT code, 6 runs (100 atoms): 446 to 1,122 s each on 16 vCPUs (AMD EPYC, Intel Xeon).", "levels of the glass in our DFT code, once with HSE06 and twice with dielectric-dependent PBE0, 6 runs (100 atoms): 338 to 763 s each on 16 vCPUs (AMD EPYC, Intel Xeon).", "melt and quench of the film with PET-MAD, 16 runs (119 atoms): 1,902 to 2,332 s each on 4 vCPUs (AMD EPYC).", "relaxation of the sheet on the film with PET-MAD and D3, 16 runs (155 atoms): 352 to 698 s each on 4 vCPUs (AMD EPYC).", "r²SCAN+rVV10 relaxation of the stack in our DFT code, 16 runs (155 atoms): 66 to 136 s each on 16 vCPUs (AMD EPYC)."]}